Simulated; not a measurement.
{"material": "amorphous In₆₄Si₂₀Zn₁₆ oxide", "family": "amorphous oxide semiconductors", "design": {"base": "In", "second": "Si", "second_percent": 20, "third": "Zn", "third_percent": 16, "fourth": null, "fourth_percent": 0}, "nominal_atomic_percent": {"In": 25.4, "O": 60.32, "Si": 7.94, "Zn": 6.35}, "method": "One cell of this glass, which learned potentials quenched from the melt and DFT then relaxed. One cell's values scatter about the glass's. Springs kept the hot anions from pairing. So fast a quench leaves more disorder than a real glass has, and the composition may really crystallise or unmix. VASP then calculated the cells in r²SCAN+rVV10 at one k-point, without spin. A cell counts as relaxed if no force is over 0.15 eV/Å. A learned potential proposes how the ions follow a strain or a field, and directions in which it slides are pinned. That can leave one cell's modulus a fifth too high. The moduli are Voigt's averages, an upper bound. Neighbours are counted within 1.32 times the cation's usual distance to its three nearest anions, and their means are over the cations. The mean bond length averages each kind of bond's median. The formation energy is from the elements' crystals and molecules, whose runs had their own cutoff and k-meshes, with no correction. The electrons' responses are plain r²SCAN's. The spectrum is of independent electrons on a finer mesh, with the empty bands raised by HSE06's shift. Tauc's line is fitted where α is 30,000 to 200,000 per cm, and no gap is given where it ends well below the cells' lowest transitions. The index is at 633 nm, from ε∞ in a finite field, with that spectrum's dispersion.", "check_against_measurements": {"summary": "Against measurements on dense films and bulk glasses of oxides and oxynitrides, this method's mean error, and its root-mean-square error in a change, were: density 1% low and 5% (45 cases); Young's modulus 18% low and 21% (29 cases); index 1% high and 3% (34 cases); dielectric constant κ 3% low and 37% (76 cases); Tauc gap 13% low and 23% (31 cases, and 1 with no value). Over amorphous materials of all sorts, they were 1% high and 2% for 50 bond lengths, and 1% high and 13% for 53 coordination numbers. No formation energy or thermal conductivity was compared.", "properties": {"density": {"bar": "met", "least_change_taken_as_resolved": "12%"}, "Young's modulus": {"bar": "missed, with an error in a change of 21% (23% among films), against a bar of 11% and 64% for predicting no change", "least_change_taken_as_resolved": "26%"}, "refractive index": {"bar": "missed, with an error in a change of 4.1% among films, against a bar of 3.5% and 19% for predicting no change", "least_change_taken_as_resolved": "7%"}, "dielectric constant κ": {"bar": "missed, with an error in a change of 37% (45% among films), against a bar of 15% and 90% for predicting no change", "least_change_taken_as_resolved": "57%"}, "mean bond length": {"bar": "missed, with an error in a change of 2.7% among films, against a bar of 2% and 22% for predicting no change", "least_change_taken_as_resolved": "4%"}, "mean coordination number": {"bar": "missed, with an error in a change of 13% (15% among films), against a bar of 10% and 69% for predicting no change", "least_change_taken_as_resolved": "17%"}}}, "atoms_in_the_cell": {"In": 24, "O": 58, "Si": 8, "Zn": 6}, "density_g_per_cm3": 5.712, "youngs_modulus_gpa": 94.654, "mean_coordination": 5.053, "mean_bond_length_angstrom": 2.046, "formation_energy_ev_per_atom": -2.035, "bulk_modulus_gpa": 90.555, "shear_modulus_gpa": 35.697, "failures": [], "structure_from_the_learned_potential": {"cubic_cell_side_angstrom": 10.802, "positions_angstrom": {"In": [[1.176, 0.395, 4.433], [10.466, 7.365, 9.633], [9.856, 1.342, 9.765], [2.786, 1.254, 10.591], [8.138, 0.675, 4.066], [3.791, 5.087, 7.084], [10.403, 4.266, 7.921], [5.268, 4.131, 10.663], [2.993, 8.412, 4.885], [8.761, 9.663, 0.974], [7.069, 3.873, 8.028], [7.743, 9.824, 8.77], [4.204, 5.709, 2.613], [1.941, 2.321, 7.469], [1.107, 5.971, 4.495], [6.254, 3.312, 4.972], [2.214, 5.142, 9.959], [8.64, 4.204, 0.134], [6.964, 7.039, 1.937], [6.61, 1.378, 0.863], [9.601, 8.533, 5.708], [5.941, 7.04, 9.696], [4.416, 0.491, 3.463], [4.953, 9.186, 7.363]], "O": [[5.098, 10.45, 5.457], [6.184, 1.658, 3.751], [2.297, 10.024, 9.715], [8.04, 4.311, 4.659], [8.474, 6.81, 5.303], [3.326, 3.306, 0.125], [10.484, 0.113, 0.728], [10.476, 7.944, 7.603], [8.683, 6.03, 1.109], [9.289, 0.27, 7.963], [8.964, 8.648, 9.999], [1.859, 0.594, 6.367], [10.541, 5.07, 5.785], [5.902, 0.039, 8.254], [2.923, 8.907, 6.948], [10.497, 5.958, 3.024], [2.663, 10.003, 3.615], [4.244, 5.413, 9.094], [3.138, 3.386, 6.009], [3.691, 1.436, 8.488], [7.954, 0.402, 10.345], [2.76, 6.985, 3.381], [5.51, 9.329, 3.158], [2.607, 6.397, 6.047], [1.083, 1.668, 9.324], [5.818, 2.469, 7.029], [8.893, 3.133, 9.102], [1.879, 4.146, 3.684], [3.23, 8.453, 0.806], [10.402, 1.153, 3.23], [5.928, 2.371, 9.551], [1.884, 7.374, 9.478], [7.752, 0.185, 2.16], [1.777, 4.351, 8.073], [8.259, 1.677, 5.846], [4.352, 8.4, 9.283], [10.645, 5.291, 9.791], [5.802, 4.98, 6.406], [5.991, 6.294, 3.51], [0.739, 8.079, 5.036], [7.602, 9.496, 4.957], [9.875, 2.625, 0.926], [5.307, 6.019, 0.858], [4.457, 3.954, 3.814], [10.088, 10.676, 5.526], [10.594, 2.332, 6.878], [2.364, 5.494, 1.21], [5.305, 8.004, 5.498], [1.52, 1.806, 1.506], [6.522, 8.485, 0.479], [4.602, 0.534, 1.136], [2.865, 1.79, 3.949], [8.56, 4.997, 7.191], [0.111, 7.605, 0.981], [6.873, 3.398, 1.069], [6.717, 8.174, 8.035], [8.827, 8.121, 2.479], [6.975, 5.18, 9.654]], "Si": [[8.927, 5.253, 5.601], [5.303, 1.546, 8.276], [2.922, 8.544, 10.018], [5.997, 9.303, 4.714], [3.067, 3.316, 4.398], [10.729, 1.44, 1.657], [9.578, 1.093, 6.573], [9.812, 6.89, 1.964]], "Zn": [[6.502, 6.462, 5.361], [1.964, 3.664, 1.732], [1.868, 7.387, 1.705], [1.446, 7.538, 7.114], [1.988, 10.351, 7.878], [4.951, 9.358, 1.214]]}}, "structure_relaxed_by_dft": {"cubic_cell_side_angstrom": 10.773, "positions_angstrom": {"In": [[1.17, 0.37, 4.405], [10.439, 7.344, 9.605], [9.819, 1.335, 9.74], [2.764, 1.246, 10.565], [8.124, 0.673, 4.053], [3.787, 5.066, 7.073], [10.374, 4.259, 7.91], [5.262, 4.127, 10.643], [2.999, 8.398, 4.873], [8.729, 9.627, 0.962], [7.053, 3.852, 8.003], [7.726, 9.796, 8.735], [4.194, 5.685, 2.609], [1.928, 2.309, 7.445], [1.114, 5.969, 4.481], [6.248, 3.298, 4.948], [2.222, 5.121, 9.944], [8.625, 4.216, 0.138], [6.925, 7.071, 1.974], [6.601, 1.384, 0.876], [9.587, 8.516, 5.686], [5.945, 7.019, 9.68], [4.402, 0.492, 3.422], [4.944, 9.147, 7.346]], "O": [[5.059, 10.425, 5.404], [6.169, 1.653, 3.711], [2.278, 9.992, 9.701], [8.039, 4.288, 4.624], [8.456, 6.797, 5.286], [3.318, 3.294, 0.133], [10.454, 0.106, 0.731], [10.459, 7.943, 7.581], [8.636, 6.046, 1.109], [9.267, 0.265, 7.935], [8.957, 8.641, 9.95], [1.818, 0.577, 6.347], [10.533, 5.073, 5.781], [5.88, 0.028, 8.227], [2.921, 8.881, 6.933], [10.467, 5.927, 3.013], [2.665, 9.965, 3.571], [4.243, 5.397, 9.08], [3.137, 3.362, 6.007], [3.664, 1.426, 8.467], [7.922, 0.41, 10.307], [2.769, 6.967, 3.379], [5.521, 9.254, 3.123], [2.612, 6.377, 6.033], [1.069, 1.68, 9.303], [5.788, 2.45, 6.995], [8.865, 3.124, 9.074], [1.87, 4.136, 3.69], [3.221, 8.421, 0.81], [10.358, 1.161, 3.231], [5.902, 2.368, 9.52], [1.879, 7.341, 9.443], [7.74, 0.178, 2.153], [1.775, 4.344, 8.058], [8.213, 1.687, 5.839], [4.347, 8.368, 9.264], [10.607, 5.27, 9.788], [5.791, 4.957, 6.402], [5.977, 6.243, 3.521], [0.743, 8.089, 4.982], [7.579, 9.479, 4.956], [9.831, 2.621, 0.924], [5.296, 6.028, 0.857], [4.449, 3.929, 3.805], [10.039, 10.656, 5.493], [10.564, 2.342, 6.847], [2.355, 5.489, 1.215], [5.287, 7.982, 5.49], [1.512, 1.799, 1.507], [6.536, 8.485, 0.467], [4.586, 0.538, 1.126], [2.846, 1.773, 3.942], [8.536, 4.982, 7.161], [0.102, 7.603, 0.982], [6.86, 3.4, 1.077], [6.708, 8.134, 8.006], [8.809, 8.116, 2.509], [6.973, 5.164, 9.628]], "Si": [[8.917, 5.238, 5.572], [5.277, 1.536, 8.248], [2.912, 8.513, 9.994], [5.979, 9.272, 4.688], [3.057, 3.296, 4.395], [10.69, 1.44, 1.657], [9.545, 1.1, 6.55], [9.778, 6.88, 1.97]], "Zn": [[6.491, 6.444, 5.372], [1.968, 3.653, 1.744], [1.852, 7.391, 1.727], [1.458, 7.504, 7.111], [1.963, 10.308, 7.86], [4.935, 9.331, 1.183]]}}, "run_times": ["melt and quench on the learned potential PET-MAD-S 1.6 (with VASP's single points, to correct its pressure), 6 runs (96 to 103 atoms): 2,959 to 5,709 s each on 16 vCPUs (AMD EPYC).", "r²SCAN+rVV10 relaxation in VASP, 6 runs (96 to 103 atoms): 635 to 6,289 s each on 16 vCPUs (AMD EPYC).", "r²SCAN response to a field in VASP, 4 runs (101 to 103 atoms): 2,221 to 2,573 s each on 16 vCPUs (AMD EPYC).", "r²SCAN+rVV10 force constants in VASP, 4 runs (101 to 103 atoms): 1,196 to 2,200 s each on 16 vCPUs (AMD EPYC, Intel Xeon).", "r²SCAN+rVV10 elastic constants in VASP, 6 runs (96 to 103 atoms): 2,281 to 3,607 s each on 16 vCPUs (AMD EPYC, Intel Xeon).", "HSE06 levels in VASP, 4 runs (101 to 103 atoms): 217 to 299 s each on 16 vCPUs (AMD EPYC).", "r²SCAN optical spectrum in VASP, 4 runs (101 to 103 atoms): 1,518 to 2,279 s each on 16 vCPUs (AMD EPYC, Intel Xeon)."]}